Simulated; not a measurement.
{"formula": "LiVO3", "space_group": "C2/c", "property": "electronic permittivity and Born charges", "method": {"name": "HSE06 perturbation theory, with the ions held, on the structure from r²SCAN", "program": "dft", "known_error": "In our tests of HSE06 on 19 crystals without moments, the electronic permittivity was typically 2% from the measured one, and at worst 35% too low."}, "notes": ["The indices and the reflectance, at normal incidence, hold well below the gap and above the vibrations, and the polarisability is by Clausius and Mossotti's relation. A single permittivity is a mean over directions, and the single index and the reflectance follow from the mean electronic permittivity. The principal indices are listed lowest first, and the birefringence is their spread.", "Tensors have x along a and y in the plane of a and b, and a Born tensor is that of the atom at its site's listed position, with a row for each direction of the field. An element's sites are numbered in the structure's order.", "The remaining notes are on the crystal's structure and ground state.", "In a chromate or an alkali metal's vanadate, the gap in r²SCAN can be too wide, as four were by 15 to 23% in our tests."], "caution": "Some of these results are doubtful; see the notes after them.", "structure": {"cell": {"a": 10.228, "b": 8.348, "c": 5.838, "beta": 111.24}, "sites": [["Li", "4e", 0, 0.0794, 0.25], ["Li", "4e", 0, 0.7214, 0.25], ["V", "8f", 0.2149, 0.4047, 0.2357], ["O", "8f", 0.1119, 0.1116, 0.6635], ["O", "8f", 0.1475, 0.4707, 0.9224], ["O", "8f", 0.1478, 0.2266, 0.221]], "relaxed_in": "r²SCAN", "starting_structure": "a calculated one from the Materials Project"}, "values": {"electronic_permittivity": 3.48, "refractive_index": 1.86, "principal_refractive_indices": [1.791, 1.857, 1.941], "birefringence": 0.15, "reflectance_below_the_gap": 0.091, "electronic_polarisability_Å3_per_formula_unit": 6.27, "electronic_permittivity_tensor": [[3.29, 0, -0.2], [0, 3.45, 0], [-0.2, 0, 3.69]], "born_charges_e": [{"site": "Li1", "mean": 1.39, "tensor": [[1.64, 0, 0.22], [0, 1.38, 0], [0.14, 0, 1.16]]}, {"site": "Li2", "mean": 1.23, "tensor": [[1.5, 0, 0.19], [0, 1.14, 0], [0.23, 0, 1.05]]}, {"site": "V", "mean": 4.01, "tensor": [[3.39, 0.15, -0.69], [-0.16, 3.89, -0.35], [-0.65, 0.52, 4.75]]}, {"site": "O1", "mean": -1.56, "tensor": [[-2.55, 0.15, -0.48], [0.25, -1.0, 0.23], [-0.53, -0.01, -1.11]]}, {"site": "O2", "mean": -2.25, "tensor": [[-1.3, -0.74, 0.96], [-0.64, -1.67, 1.3], [1.01, 1.58, -3.77]]}, {"site": "O3", "mean": -1.52, "tensor": [[-1.11, -0.87, 0.01], [-0.74, -2.48, 0.02], [-0.02, -0.18, -0.96]]}]}, "ground_state": {"method": "r²SCAN", "program": "dft", "energy_above_hull_meV_per_atom": 0, "magnetic_order": "none"}, "notes_on_the_results": {"notes": ["The structure's stability wasn't tested in HSE06. In r²SCAN a vibration at Γ is imaginary, at 35i cm⁻¹."]}, "run_times": {"this_property": ["HSE06 single point (20 atoms, 12 k-points): 9 s on 16 vCPUs (AMD EPYC).", "HSE06 DFPT permittivity and Born charges with their ground state (20 atoms, 12 k-points, further k-points of its own for the field's response): 49 s on 16 vCPUs (AMD EPYC).", "Together these used 15 vCPU-minutes."]}}